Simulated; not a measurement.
{"formula": "PdAg4", "space_group": "C2/m", "property": "relaxed structure and formation energy", "method": {"name": "r²SCAN", "program": "dft", "known_error": "On alloys and other crystals with few anions or none in our tests, it missed measured formation enthalpies by 0.05 eV per atom and volumes by 1.5% on average. Its competing phases and elements may have used any of our builds. Put on one zero, their energies agreed within 0.13 meV per atom in nine of ten, but about one magnetic run in fifty ended in another state."}, "notes": ["A learned potential took the relaxation's first steps, and DFT finished it. No distortion of lower symmetry was looked for, except any that an order of spins or orbitals brings, so the crystal may be unstable against one.", "The hull is built from a list of measured and predicted phases of these elements, in the same method. Most of those were relaxed by a learned potential and then loosely by DFT, which in a few left the potential's cell as it was.", "In our tests the cohesive energies of 22 transition metals missed by 0.4 eV per atom on average, and a compound carries its elements' errors in proportion.", "The states at the Fermi level are averaged over about 0.1 eV.", "A label such as Ag1 counts that element's sites, in the structure's order.", "The formation energy is relative to fcc Pd (ferromagnetic in r²SCAN, unlike the real metal; the moments lower that metal by about 10 meV per Pd atom) and fcc Ag."], "structure": {"cell": {"a": 7.704, "b": 4.701, "c": 5.144, "beta": 115.22}, "sites": [["Pd", "2a", 0, 0, 0], ["Ag", "4i", 0.1996, 0, 0.6002], ["Ag", "4i", 0.3988, 0, 0.1968]], "relaxed_in": "r²SCAN", "before_relaxation": {"source": "a calculated one from the Alexandria database", "space_group": "C2/m", "cell": {"a": 7.735, "b": 4.794, "c": 5.155, "beta": 114.01}, "sites": [["Pd", "2a", 0, 0, 0], ["Ag", "4i", 0.1995, 0, 0.6003], ["Ag", "4i", 0.3985, 0, 0.1964]]}}, "values": {"formation_energy_eV_per_atom": -0.025, "energy_above_hull_meV_per_atom": 36, "cohesive_energy_eV_per_atom": 3.14, "band_gap_eV": 0.0, "states_at_fermi_level_per_eV_per_atom": 0.26, "unenhanced_sommerfeld_coefficient_mJ_per_K2_per_mol_of_atoms": 0.62, "density_g_per_cm3": 10.6, "volume_Å3_per_atom": 16.85, "magnetic_order": "none", "dimensions_of_bonding": 3, "is_polar": false, "nearest_neighbours_Å": {"Ag–Ag": 2.79, "Pd–Ag": 2.8}, "neighbours": {"Pd": "10 Ag (8 at 2.80 and 2 at 3.05 Å)", "Ag1": "8 Ag at 2.79 to 3.06 Å and 2 Pd at 2.80 and 3.05 Å", "Ag2": "7 Ag at 2.79 to 3.06 Å and 3 Pd at 2.80 Å"}, "lowest_mixture_of_other_formulas": [{"formula": "PdAg5", "space_group": "Cmmm", "share_of_atoms": 0.6, "formation_energy_eV_per_atom": -0.052, "structure_is_from": "Alexandria"}, {"formula": "PdAg3", "space_group": "P4/mmm", "share_of_atoms": 0.4, "formation_energy_eV_per_atom": -0.075, "structure_is_by_analogy": true}], "energy_above_that_mixture_meV_per_atom": 36}, "notes_on_the_results": {"notes": ["Another structure of this formula, one built by analogy in space group P4_2/m, lies 32 meV per atom below the crystal. That structure has a formation energy of −0.057 eV per atom and 16.7 Å³ per atom, and is listed with 20 atoms in its primitive cell. On its own mesh of k-points, that structure's gap is zero in r²SCAN.", "No lower state came from starting with parallel spins."]}, "run_times": {"relaxation_and_ground_state": ["The learned potential PET-MAD, first guess at the structure, which DFT may not use (5 atoms): 14 s on 4 vCPUs (Intel Xeon).", "r²SCAN single point, 5 runs (5 atoms): from 9 s (100 k-points, spin-polarised) to 20 s (1,089 k-points) on 4 vCPUs (AMD EPYC), summing to 70 s.", "r²SCAN relaxation, 2 runs (5 atoms, 5 steps): 8 s (448 k-points) and 17 s (1,089 k-points) on 16 vCPUs (AMD EPYC).", "r²SCAN single point with band energies (5 atoms, 567 k-points, bands at 716 k-points): 9 s on 16 vCPUs (AMD EPYC).", "Together these used 15 vCPU-minutes."]}}